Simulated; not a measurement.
{"formula": "Sr2BiGaO6", "space_group": "I4/m", "property": "orbital make-up of the electronic states", "method": {"name": "r²SCAN, with Löwdin's projections of the states", "program": "our DFT code", "known_error": "In our tests on 61 crystals, our DFT code and VASP agreed within 0.05 eV on a centre and 1 point on a share nine times in ten, but another choice of orbitals often changes a share by 10 to 60% of itself, and typically moves a centre by 0.1 eV, or by 0.3 for an early metal's d and 0.7 for a metal's p."}, "notes": ["Our DFT code projects the states on free atoms' orbitals, made orthogonal by Löwdin's method, and our own script averages over energy, so counts and shares are approximate.", "A shell's centre is the mean energy of the middle 80% of its filled states, over all its element's atoms, and its marks are the means around their 10% and 90% points. Its count includes its share of the bonds, so a formally empty shell has one too.", "What a shell has below the lowest energy that is counted, as in the 2s bands of N, O and F, is left out, so its count can be short.", "Energies are from the valence-band top, and states are counted down to −12 eV, or −17 for Bi 6s and Ga 4s. A shell may have gaps between its marks, so its centre is a mean and needn't be a level. Weight in a distant band can pull a mark far out, and the centre too.", "The shares of the highest filled and the lowest empty state are means over any states that are degenerate with them. Those within 0.3 eV can differ, since a flatter band nearby can outweigh that state.", "The rest of the states lies in shells that aren't named, such as most elements' outer s, or in no orbital, as between the atoms. Most metals' empty p shells aren't projected on, so their neighbours' counts and shares take in part of that weight.", "The empty d shell of Sr is projected on for the shares, and not for the counts.", "The d shell of Sr is wide enough to take in part of the neighbours' states, so its weight in the filled states can be too high.", "These states are calculated without spin–orbit coupling, which would split Bi 6p."], "structure": {"cell": {"a": 5.623, "c": 8.225}, "sites": [["Sr", "4d", 0, 0.5, 0.25], ["Bi", "2a", 0, 0, 0], ["Ga", "2b", 0, 0, 0.5], ["O", "4e", 0, 0, 0.2544], ["O", "8h", 0.2058, 0.3096, 0]], "relaxed_in": "r²SCAN", "starting_structure": "a calculated one from the Alexandria database"}, "values": {"filled_shells": {"Bi 6s": {"electrons_per_atom": 1.0, "centre_eV": -8.77, "lower_mark_eV": -10.3, "upper_mark_eV": -6.4}, "Bi 6p": {"electrons_per_atom": 1.1, "centre_eV": -3.96, "lower_mark_eV": -5.7, "upper_mark_eV": -1.9}, "Ga 4s": {"electrons_per_atom": 0.5, "centre_eV": -5.98, "lower_mark_eV": -11.5, "upper_mark_eV": -2.8}, "Ga 4p": {"electrons_per_atom": 0.7, "centre_eV": -3.41, "lower_mark_eV": -5.7, "upper_mark_eV": -1.7}, "O 2p": {"electrons_per_atom": 5.1, "centre_eV": -1.64, "lower_mark_eV": -4.5, "upper_mark_eV": -0.4}}, "shares_within_0.3_eV_of_the_valence_band_top_percent": {"O 2p": 96, "Sr 4d": 2, "the rest": 2}, "shares_within_0.3_eV_of_the_conduction_band_bottom_percent": {"O 2p": 50, "Bi 6s": 21, "Ga 4s": 11, "Sr 4d": 3, "the rest": 14}, "shares_of_the_highest_filled_state_percent": {"O 2p": 97, "Sr 4d": 1, "the rest": 2}, "shares_of_the_lowest_empty_state_percent": {"O 2p": 50, "Bi 6s": 20, "Ga 4s": 11, "Sr 4d": 4, "the rest": 16}}, "ground_state": {"method": "r²SCAN", "program": "our DFT code", "energy_above_hull_meV_per_atom": 22, "magnetic_order": "none"}, "notes_on_the_results": {"notes": ["The remaining notes are on the crystal's structure and ground state.", "At its size, the gap in r²SCAN is typically 20 to 40% too narrow, by our tests, and can be under half the real one."]}, "run_times": {"this_property": ["Our DFT code, r²SCAN single point with density of states, 2 runs (10 atoms, 7×7×7 k-mesh, 14×14×14 k-mesh for the density of states): 15 to 21 s each on 16 vCPUs (AMD EPYC).", "Of these, the runs added for the analysis of the shells (methods run: r²SCAN) used 4.0 vCPU-minutes.", "Of these, the runs added for the analysis of the band edges (methods run: r²SCAN) used 5.6 vCPU-minutes.", "A calculation may also rest on runs that weren't added for it."]}}